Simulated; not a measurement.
{"formula": "LaYIn", "space_group": "P6_3/mmc", "property": "magnetic ordering temperature, exchange couplings and magnons", "method": {"name": "r²SCAN linear response, with a classical Monte Carlo", "program": "The DFT code and UppASD 6.0.2"}, "notes": ["The spins are turned slightly, with all the electrons free to relax, and the energy is mapped on E = −Σ J e·e over pairs of unit vectors, so a positive J favours parallel spins.", "The Curie–Weiss temperature is much rougher than an ordering temperature, and can have the wrong sign where couplings compete.", "A coupling's neighbours are the number of such pairs that an atom of its first site has, on average."], "caution": "Some of these results are doubtful; see the notes after them.", "structure": {"cell": {"a": 5.533, "c": 6.944}, "sites": [["La", "2a", 0, 0, 0], ["Y", "2c", "1/3", "2/3", 0.25], ["In", "2d", "1/3", "2/3", 0.75]], "relaxed_in": "r²SCAN", "starting_structure": "a calculated one from the Alexandria database"}, "values": {"curie_temperature_K": 151, "mean_field_temperature_K": 265, "curie_weiss_temperature_K": 255, "model_keeps_the_order": true, "magnon_bandwidth_meV": 521, "mean_spins_with_what_they_induce_μB": {"La": 0.65, "Y": 0.35}, "chief_couplings": [{"pair": "La–La", "distance_Å": 3.47, "neighbours": 2, "J_meV": 21.2}, {"pair": "La–La", "distance_Å": 5.53, "neighbours": 6, "J_meV": 2.5}, {"pair": "La–La", "distance_Å": 6.94, "neighbours": 2, "J_meV": -10.0}, {"pair": "La–La", "distance_Å": 10.42, "neighbours": 2, "J_meV": 7.0}, {"pair": "La–Y", "distance_Å": 3.64, "neighbours": 6, "J_meV": 10.6}, {"pair": "La–Y", "distance_Å": 6.11, "neighbours": 6, "J_meV": -1.6}, {"pair": "Y–Y", "distance_Å": 5.53, "neighbours": 6, "J_meV": -2.7}]}, "ground_state": {"method": "r²SCAN", "program": "dft", "energy_above_hull_meV_per_atom": 26, "magnetic_order": "ferromagnetic"}, "notes_on_the_results": {"notes": ["No d or f shell in it has a moment of over 0.25 μB, so the model takes the atoms with the largest moments for its spins. Such moments needn't act as rigid spins, so its temperatures may be far off.", "In this calculation it is a metal.", "All of one atom's couplings add up to: La +83.8, Y +48.0 meV. The model fades them out between 12 and 24 Å, and each sum is of the faded ones, though the chief couplings are given whole.", "In the model this order is stable against every small turn, so no spiral, canting or other order lies lower.", "Moments this small change their size as they turn, which the model leaves out, so the temperatures may be wrong by a factor of two or more. Couplings that oppose this order cancel 50% of those that favour it. The Monte Carlo's figure is sensitive to errors in that share.", "The magnons are from linear spin-wave theory without anisotropy, and the stiffness D of ħω = Dq² is 455 meV Å², the geometric mean of three principal values that run from 190 to 700. That is an exchange stiffness A of 2.0 pJ/m. But the long waves depend too much on distant couplings for that to be given as a value. The higher magnons would be broadened by the electrons' spin flips. The model holds these small moments at a fixed size, so its magnons may be far off.", "The response is on a k-mesh of 567 points, with a smearing of 0.1 eV.", "A metal's distant couplings converge slowly. In our test on 142 metals of up to 16 atoms, by the force theorem, a k-mesh 1.5 times as fine, with the couplings faded out by 36 Å, changed the mean-field temperature by a median 1%. It changed those stiffnesses and magnon speeds that we would give as values by a median 3%, and one in ten by over 14%, and it reversed the order's stability against small turns in 9 of the metals.", "The remaining notes are on the crystal's structure and ground state.", "DFT often gives a metal weak moments that the real one lacks, so this one's may not be real."]}, "run_times": {"this_property": ["r²SCAN single point (6 atoms, 100 k-points, spin-polarised, light settings): 9 s on 4 vCPUs (AMD EPYC).", "r²SCAN single point with exchange couplings (6 atoms, 567 k-points, spin-polarised): 12 min on 16 vCPUs (Intel Xeon).", "UppASD, classical Heisenberg Monte Carlo temperature scan with the model's ground state and spin waves (4 spins and 2,508 couplings per cell, supercells of some thousands of spins): 4.5 min on 4 vCPUs (AMD EPYC).", "Together these used 3.4 vCPU-hours."]}}